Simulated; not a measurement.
{"formula": "CaBi2O5", "space_group": "Cmcm", "property": "Seebeck coefficient against doping and temperature", "of": {"carriers": "holes"}, "method": {"name": "Boltzmann equation at a constant relaxation time, on HSE06's bands with spin–orbit coupling, as our own script fitted them to its levels and r²SCAN's", "program": "The DFT code and BoltzTraP2 26.3.1", "known_error": "In our tests on five undoped semimetals at 300 K, it had the wrong sign in two, and missed the measured coefficients by 8 to 79 μV/K, while it gave another, Fe₂VAl, a false gap of about 1 eV. In later tests with the DFT code on ScAs and WSi₂, whose bands overlap by over 1 eV, it had the right signs, and missed their small coefficients by up to 7 μV/K. Our only test on a doped crystal whose bands overlap by over 0.1 eV in r²SCAN was Cu₃SbSe₄, which is really a semiconductor, and there it missed measured coefficients by up to 370 μV/K. Our checks add no k-points between the lines that a note describes, so a value can occasionally be off by several times what they show, above all where many bands cross near an edge, as in a supercell."}, "notes": ["Each mass is that of one parabolic band with as many holes and the same conductivity or Seebeck coefficient. Those are of the holes alone, and count the undoped crystal's own among them. The Seebeck mass is null where no such band was found.", "While one sign of carrier conducts, the coefficient depends on how the relaxation time changes with energy, and not on its length. The second set of values has scattering in proportion to the density of states, which in doped crystals missed measurements by more, nearly always falling short, and sometimes had the wrong sign. Among undoped semimetals it had the measured sign in CoSi, NbP, NbAs, TaAs and ScAs, but on r²SCAN's bands not in Fe₂VAl.", "Doping only moves the Fermi level in the static crystal's bands, which is crude at 10²¹ per cm³. Phonon drag and polarons are left out, and whether the crystal can be so doped or so heated isn't calculated."], "caution": "Some of these results are doubtful; see the notes after them.", "structure": {"cell": {"a": 4.268, "b": 11.043, "c": 11.552}, "sites": [["Ca", "4c", 0, 0.194, 0.25], ["Bi", "8f", 0, 0.1346, 0.5679], ["O", "4c", 0, 0.7906, 0.25], ["O", "8f", 0, 0.0527, 0.1064], ["O", "8f", 0, 0.316, 0.0679]], "relaxed_in": "r²SCAN", "starting_structure": "a calculated one from the Alexandria database"}, "values": {"net_doping_per_cm3": [1e+18, 1e+19, 1e+20, 1e+21], "seebeck_coefficient_microvolt_per_K": {"300 K": [-1, -2, -2, -3], "600 K": [-3, -3, -3, -6], "900 K": [-5, -5, -5, -9]}, "seebeck_coefficient_with_scattering_by_density_of_states_microvolt_per_K": {"300 K": [6, 6, 5, -1], "600 K": [6, 6, 5, -1], "900 K": [5, 5, 5, 0]}, "seebeck_coefficient_by_axis_microvolt_per_K": {"a": {"300 K": [-1, -1, -1, -2], "600 K": [-3, -3, -3, -5], "900 K": [-5, -5, -5, -8]}, "b": {"300 K": [null, null, null, 9], "600 K": [null, null, null, 19], "900 K": [18, 18, 19, 25]}, "c": {"300 K": [-3, -3, -4, -9], "600 K": [-5, -5, -6, -15], "900 K": [-7, -7, -8, -18]}}, "conductivity_over_relaxation_time_1e18_per_ohm_m_s": {"300 K": [220, 220, 220, 220], "600 K": [220, 220, 220, 210], "900 K": [220, 220, 220, 210]}, "conductivity_over_relaxation_time_by_axis_1e18_per_ohm_m_s": {"a": {"300 K": [550, 550, 550, 540], "600 K": [540, 540, 540, 530], "900 K": [540, 540, 540, 530]}, "b": {"300 K": [null, null, null, 11], "600 K": [null, null, null, 11], "900 K": [11, 11, 11, 12]}, "c": {"300 K": [110, 110, 110, 100], "600 K": [110, 110, 110, 100], "900 K": [100, 100, 100, 97]}}, "undoped_seebeck_coefficient_microvolt_per_K": {"300 K": -1, "600 K": -3, "900 K": -5}, "undoped_seebeck_coefficient_with_scattering_by_density_of_states_microvolt_per_K": {"300 K": 6, "600 K": 6, "900 K": 5}, "undoped_seebeck_coefficient_by_axis_microvolt_per_K": {"a": {"300 K": -1, "600 K": -3, "900 K": -5}, "b": {"300 K": null, "600 K": null, "900 K": 18}, "c": {"300 K": -3, "600 K": -5, "900 K": -7}}, "undoped_conductivity_over_relaxation_time_1e18_per_ohm_m_s": {"300 K": 220, "600 K": 220, "900 K": 220}, "undoped_conductivity_over_relaxation_time_by_axis_1e18_per_ohm_m_s": {"a": {"300 K": 550, "600 K": 540, "900 K": 540}, "b": {"300 K": null, "600 K": null, "900 K": 11}, "c": {"300 K": 110, "600 K": 110, "900 K": 100}}, "undoped_carriers_of_each_sign_per_cm3": {"300 K": 4.3e+21, "600 K": 4.3e+21, "900 K": 4.3e+21}, "fermi_level_below_the_valence_band_top_eV": {"300 K": [1.01, 1.01, 1.02, 1.1], "600 K": [1.01, 1.01, 1.02, 1.1], "900 K": [1.01, 1.02, 1.02, 1.1]}, "conductivity_mass_in_electron_masses": {"300 K": [0.85, 0.85, 0.85, 0.88], "600 K": [0.85, 0.85, 0.85, 0.89], "900 K": [0.86, 0.86, 0.86, 0.9]}, "seebeck_mass_in_electron_masses": {"300 K": [null, null, null, null], "600 K": [0.25, 0.25, 0.24, null], "900 K": [0.23, 0.23, 0.22, null]}, "overlap_of_these_bands_eV": 1.83}, "ground_state": {"method": "r²SCAN", "program": "dft", "energy_above_hull_meV_per_atom": 84, "magnetic_order": "none"}, "notes_on_the_results": {"notes": ["The bands are r²SCAN's, corrected by a fit to HSE06's own levels at 41 k-points. Near the edges the fit misses a point that is left out of it by about 5 meV, on average.", "The bands have an overlap of 1.83 eV, against an overlap of 1.42 eV in r²SCAN with spin–orbit coupling. A narrow gap or an overlap can change much with the method, and these results with it.", "Within 0.3 eV of their top, the valence bands have maxima at the zone-boundary point k = (0.5, 0.5, 0) (one valley). Here k is in the reciprocal axes of the conventional cell. Valleys with a barrier of under 15 meV between them count as one. Where two bands cross, the interpolation can make the crossing look like a valley.", "The sums count the calculated bands' states within 1.2 eV of the band edges, with BoltzTraP2's limit on the Fermi function's argument (fd._FD_XMAX) set to 60. For the second set, our script finds the mean squared velocity at each energy in bins of 0.005 meV, on up to eight randomly shifted k-meshes.", "BoltzTraP2 interpolated the bands from 3,588 k-points that symmetry leaves distinct, and misses further points in and around the overlap by about 2 meV. The crystal's lattice planes lie up to 11.6 Å apart, so each k-point near a band edge was put on a line of 12 across the zone, at right angles to those planes. As a check, the sums were repeated with lines of half as many, and with a Fourier series that is smoother from one line to the next, and on a coarser mesh of the interpolated bands, each time with other random shifts. That changes the given tables of Seebeck coefficients and conductivities by 2% or less, with a coefficient's size taken as at least 86 μV/K and at most 500. The values along an axis are null wherever it conducts under 2% as well as the best, since the fit's errors of a few meV can exceed the bands' own dispersion along it.", "If the real crystal has a gap, even HSE06 may leave it too narrow or closed, since the structure was relaxed without one, which can move the bonds that set it.", "The undoped crystal's own electrons and holes change the coefficient by 10 μV/K or more up to 10²¹ per cm³ at 300 K, up to 10²¹ at 600 K and up to 10²¹ at 900 K, and the second set's often at heavier doping and lower temperature too. Those values, of which some even have their sign reversed, hang on the overlap, and on giving electrons and holes the same relaxation time.", "The undoped values hang on the overlap, and the coefficient above all on the assumption that electrons and holes have the same relaxation time. At 300, 600 and 900 K the two sets disagree even in its sign, so the bands alone don't settle it.", "The values without an axis are for grains of all orientations side by side. It can conduct under 5% as well along b as it does at best, so the coefficient there is of little use, and a few carriers of the other sign can set it.", "No doping that was calculated gives the coefficient the carriers' own sign, so they have no power factor.", "The remaining notes are on the crystal's structure and ground state.", "Another structure of this formula, one from the Materials Project in space group Pbca, lies 76 meV per atom below the crystal.", "By the formula's charges, its Bi has a partly filled s shell, so in the real crystal those ions may split into two valences and open a gap. In our tests BaBiO₃, SrBiO₃ and BiO₂ were metals with one Bi site, but had gaps in lower forms with two."]}, "run_times": {"this_property": ["r²SCAN+SOC single point with band energies, 13 runs (16 atoms, 192 k-points): from 27 s (bands at 11 k-points) to 86 s (bands at 83 k-points) on 16 vCPUs, summing to 11 min.", "Gaussian-process model of a hybrid's correction to the bands, 3 runs: 1 to 2 s each on 4 vCPUs (Intel Xeon), summing to 4 s.", "HSE06+SOC single point with band energies, 3 runs (16 atoms, 24 k-points, light settings): from 60 s to 74 s (both of those: bands at 9 k-points) on 32 vCPUs (AMD EPYC), summing to 3.3 min.", "r²SCAN+SOC single point with band energies, 26 runs (16 atoms, 192 k-points): from 55 s to 4.8 min (both of those: bands at 110 k-points) on 16 vCPUs (Intel Xeon), summing to 63 min.", "BoltzTraP2, band interpolation and Boltzmann transport, 2 runs (16 atoms, 6 bands, 3,588 irreducible k-points): 2.4 to 2.6 min each on 16 vCPUs.", "BoltzTraP2, band interpolation and Boltzmann transport, 2 runs (16 atoms, 6 bands): 75 s (3,588 irreducible k-points) and 81 s (2,552 irreducible k-points) on 4 vCPUs (AMD EPYC).", "BoltzTraP2, band interpolation and search for valleys (16 atoms, 6 bands, 744 irreducible k-points): 18 s on 4 vCPUs (AMD EPYC).", "Together these used 23 vCPU-hours."]}}